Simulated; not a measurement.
{"formula": "LaZnSi", "space_group": "Pmmm", "property": "orbital make-up of the electronic states", "method": {"name": "r²SCAN, with Löwdin's projections of the states", "program": "our DFT code", "known_error": "In our tests on 61 crystals, our DFT code and VASP agreed within 0.05 eV on a centre and 1 point on a share nine times in ten, but another choice of orbitals often changes a share by 10 to 60% of itself, and typically moves a centre by 0.1 eV, or by 0.3 for an early metal's d and 0.7 for a metal's p."}, "notes": ["Our DFT code projects the states on free atoms' orbitals, made orthogonal by Löwdin's method, and our own script averages over energy, so counts and shares are approximate.", "A shell's centre is the mean energy of the middle 80% of its filled states, over all its element's atoms, and its marks are the means around their 10% and 90% points. Its count includes its share of the bonds, so a formally empty shell has one too.", "In our tests against measurement (in arXiv:1505.05245 and arXiv:2007.11150), r²SCAN put the d states of Zn and Cd 1.6 to 3.2 eV too high.", "Energies are from the Fermi level, and states are counted down to −12 eV, or −17 for La 5d, Zn 3d and Si 3p. A shell may have gaps between its marks, so its centre is a mean and needn't be a level. Weight in a distant band can pull a mark far out, and the centre too.", "Densities of states are of both spins, and are converged to about 5%, except beside narrow peaks and in dips. Those at the Fermi level are averaged over about 0.1 eV, so beside a steep edge they take in its tail.", "The rest of the states lies in shells that aren't named, such as most elements' outer s, or in no orbital, as between the atoms. Most metals' empty p shells aren't projected on, so their neighbours' counts and shares take in part of that weight.", "The d shell of La is wide enough to take in part of the neighbours' states, so its weight in the filled states and at the Fermi level can be too high.", "The f shell of La is empty in the free atom, so its count is mixed in from other states, and its weight in the filled states and at the Fermi level depends much on the projection."], "caution": "The crystal's structure or ground state is in some doubt; see the notes after the results.", "structure": {"cell": {"a": 4.206, "b": 4.415, "c": 7.256}, "sites": [["La", "1a", 0, 0, 0], ["La", "1d", 0.5, 0, 0.5], ["Zn", "2r", 0, 0.5, 0.3301], ["Si", "2t", 0.5, 0.5, 0.164]], "relaxed_in": "r²SCAN", "starting_structure": "a calculated one from the Alexandria database"}, "values": {"filled_shells": {"La 5d": {"electrons_per_atom": 2.4, "centre_eV": -1.93, "lower_mark_eV": -6.8, "upper_mark_eV": -0.2}, "La 4f": {"electrons_per_atom": 0.1, "centre_eV": -1.7, "lower_mark_eV": -5.5, "upper_mark_eV": -0.2}, "Zn 3d": {"electrons_per_atom": 9.9, "centre_eV": -7.42, "lower_mark_eV": -7.8, "upper_mark_eV": -7.0}, "Si 3p": {"electrons_per_atom": 3.3, "centre_eV": -2.65, "lower_mark_eV": -6.3, "upper_mark_eV": -0.9}}, "states_at_the_fermi_level_per_eV_per_atom": 0.58, "mean_states_per_eV_per_atom_in_ranges_from_the_fermi_level": {"−1.5 to 0 eV": 0.6, "−0.3 to 0 eV": 0.57, "0 to 0.3 eV": 0.5, "0 to 1.5 eV": 0.42}, "shares_at_the_fermi_level_percent": {"La 5d": 67, "Si 3p": 7, "La 4f": 4, "Zn 3d": 1, "the rest": 21}, "states_at_the_fermi_level_per_eV_per_atom_of_its_element": {"La 5d": 1.16, "La 4f": 0.07, "Zn 3d": 0.016, "Si 3p": 0.12}}, "ground_state": {"method": "r²SCAN", "program": "our DFT code", "energy_above_hull_meV_per_atom": 22, "magnetic_order": "ferromagnetic", "kind_of_order_is_decided_in_this_method": false}, "notes_on_the_results": {"notes": ["Within 1.5 eV of the Fermi level the density of states, per eV and atom and averaged over about 0.1 eV, is highest (0.89) at the upper end of that range. Within 1.5 eV of the Fermi level it is lowest (0.19) at +0.85 eV.", "The remaining notes are on the crystal's structure and ground state.", "The crystal lies 22 meV per atom above another structure of this formula, one built by analogy with a form of LaZnSn, in space group P6_3/mmc.", "DFT often gives a metal weak moments that the real one lacks, so this one's may not be real."]}, "run_times": {"this_property": ["Our DFT code, r²SCAN single point with density of states (6 atoms, 360 k-points, 2,160-point k-mesh for the density of states, spin-polarised): 68 s on 16 vCPUs (Intel Xeon)."]}}